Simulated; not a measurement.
{"formula": "CrCu5Ga2", "space_group": "P4/mmm", "property": "orbital make-up of the electronic states", "method": {"name": "r²SCAN, with Löwdin's projections of the states", "program": "our DFT code", "known_error": "In our tests on 61 crystals, our DFT code and VASP agreed within 0.05 eV on a centre and 1 point on a share nine times in ten, but another choice of orbitals often changes a share by 10 to 60% of itself, and typically moves a centre by 0.1 eV, or by 0.3 for an early metal's d and 0.7 for a metal's p."}, "notes": ["Our DFT code projects the states on free atoms' orbitals, made orthogonal by Löwdin's method, and our own script averages over energy, so counts and shares are approximate.", "A shell's centre is the mean energy of the middle 80% of its filled states, over all its element's atoms, and its marks are the means around their 10% and 90% points. Its count includes its share of the bonds, so a formally empty shell has one too.", "Energies are from the Fermi level, and states are counted down to −12 eV, or −17 for Cr 3d, Ga 4s and Ga 4p. A shell may have gaps between its marks, so its centre is a mean and needn't be a level. Weight in a distant band can pull a mark far out, and the centre too.", "Densities of states are of both spins, and are converged to about 5%, except beside narrow peaks and in dips. Those at the Fermi level are averaged over about 0.1 eV, so beside a steep edge they take in its tail.", "The rest of the states lies in shells that aren't named, such as most elements' outer s, or in no orbital, as between the atoms. Most metals' empty p shells aren't projected on, so their neighbours' counts and shares take in part of that weight.", "The remaining notes are on the crystal's structure and ground state.", "r²SCAN puts the magnetic metals Cr, Fe and Co too low in energy beside many of their compounds, so one that has been made can seem unstable, most of all where that element is among its competing phases.", "r²SCAN can give a metal moments that are too large, or that the real one lacks, and can choose the wrong order."], "caution": "The crystal's structure or ground state is in some doubt; see the notes after the results.", "values": {"filled_shells": {"Cr 3d": {"electrons_per_atom": 5.1, "centre_eV": -1.99, "lower_mark_eV": -4.6, "upper_mark_eV": -0.6}, "Cu 3d": {"electrons_per_atom": 9.7, "centre_eV": -3.38, "lower_mark_eV": -4.6, "upper_mark_eV": -2.1}, "Ga 4s": {"electrons_per_atom": 1.3, "centre_eV": -7.34, "lower_mark_eV": -9.7, "upper_mark_eV": -1.8}, "Ga 4p": {"electrons_per_atom": 2.9, "centre_eV": -3.78, "lower_mark_eV": -7.0, "upper_mark_eV": -0.7}}, "states_at_the_fermi_level_per_eV_per_atom": 0.28, "mean_states_per_eV_per_atom_in_ranges_from_the_fermi_level": {"−1.5 to 0 eV": 0.56, "−0.3 to 0 eV": 0.33, "0 to 0.3 eV": 0.25, "0 to 1.5 eV": 0.28}, "shares_at_the_fermi_level_percent": {"Ga 4p": 32, "Cr 3d": 25, "Cu 3d": 19, "Ga 4s": 4, "the rest": 19}, "states_at_the_fermi_level_per_eV_per_atom_of_its_element": {"Cr 3d": 0.56, "Cu 3d": 0.087, "Ga 4s": 0.05, "Ga 4p": 0.36}}, "structure": {"cell": {"a": 3.865, "c": 6.772}, "sites": [["Cr", "1a", 0, 0, 0], ["Cu", "1d", 0.5, 0.5, 0.5], ["Cu", "4i", 0, 0.5, 0.2606], ["Ga", "1b", 0, 0, 0.5], ["Ga", "1c", 0.5, 0.5, 0]], "relaxed_in": "r²SCAN", "starting_structure": "a calculated one from the Open Quantum Materials Database"}, "ground_state": {"method": "r²SCAN", "program": "our DFT code", "energy_above_hull_meV_per_atom": 56, "magnetic_order": "antiferromagnetic"}, "notes_on_the_results": {"notes": ["Within 1.5 eV of the Fermi level the density of states, per eV and atom and averaged over about 0.1 eV, is highest (1.28) at the lower end of that range. Within 1.5 eV of the Fermi level it is lowest (0.24) at +0.20 eV.", "The remaining notes are on the crystal's structure and ground state.", "The crystal's relaxation moved far from the starting structure.", "In its magnetic order, a distortion shifts atoms by up to 0.01 Å, which is averaged out in the structure that is given."]}, "run_times": {"this_property": ["Our DFT code, r²SCAN single point with density of states (16 atoms, 270 k-points, 1,530-point k-mesh for the density of states, spin-polarised): 63 s on 16 vCPUs (AMD EPYC)."]}}